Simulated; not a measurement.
{"formula": "AgBiS2", "space_group": "R-3m", "property": "Seebeck coefficient against doping and temperature", "of": {"carriers": "holes"}, "method": {"name": "Boltzmann equation at a constant relaxation time, on r²SCAN's bands with spin–orbit coupling", "program": "The DFT code and BoltzTraP2 26.3.1", "known_error": "In our tests on 18 doped crystals with gaps under 1 eV in r²SCAN, it missed 76 measured coefficients by 24 μV/K in the median, and nine in ten by under 100."}, "notes": ["BoltzTraP2 interpolated the bands from 623 k-points that symmetry leaves distinct, and misses further points near the edges by about 1 meV.", "Each mass is that of one parabolic band with as many holes and the same conductivity or Seebeck coefficient. Those are of the holes alone, and count the undoped crystal's own among them.", "The values without an axis are for grains of all orientations side by side.", "While one sign of carrier conducts, the coefficient depends on how the relaxation time changes with energy, and not on its length. The second set of values has scattering in proportion to the density of states, which in doped crystals missed measurements by more, nearly always falling short, and sometimes had the wrong sign.", "Doping only moves the Fermi level in the static crystal's bands, which is crude at 10²¹ per cm³. Phonon drag and polarons are left out, and whether the crystal can be so doped or so heated isn't calculated.", "The remaining notes are on the crystal's structure and ground state.", "A measured crystal that otherwise matches it is reported with a distortion to a lower symmetry, which the calculated one lacks.", "A real form can lie above another if it is made at high pressure or temperature. DFT can also misrank two forms, as r²SCAN puts rutile above anatase, and hcp Co above bcc.", "r²SCAN puts Cu's and Ag's filled d levels too high, so such a compound's gap is typically 0.6 to 1.1 eV too narrow, and can close.", "With spin–orbit coupling a gap in r²SCAN is usually too narrow, so it needn't be nearer the real one than the gap without."], "caution": "Some of these results are doubtful; see the notes after them.", "values": {"net_doping_per_cm3": [1e+18, 1e+19, 1e+20, 1e+21], "seebeck_coefficient_microvolt_per_K": {"300 K": [582, 386, 205, 75], "600 K": [223, 454, 299, 128], "900 K": [150, 240, 333, 162]}, "seebeck_coefficient_with_scattering_by_density_of_states_microvolt_per_K": {"300 K": [495, 303, 134, 37], "600 K": [-204, 227, 227, 90], "900 K": [-141, -93, 218, 128]}, "seebeck_coefficient_by_axis_microvolt_per_K": {"a": {"300 K": [580, 385, 204, 76], "600 K": [136, 441, 299, 130], "900 K": [81, 180, 330, 163]}, "c": {"300 K": [586, 389, 207, 72], "600 K": [567, 486, 298, 124], "900 K": [450, 449, 343, 159]}}, "conductivity_over_relaxation_time_1e18_per_ohm_m_s": {"300 K": [0.088, 0.87, 8.6, 79], "600 K": [0.32, 0.88, 8.1, 76], "900 K": [2.0, 2.2, 7.9, 72]}, "conductivity_over_relaxation_time_by_axis_1e18_per_ohm_m_s": {"a": {"300 K": [0.092, 0.92, 9.0, 82], "600 K": [0.39, 0.93, 8.5, 80], "900 K": [2.4, 2.5, 8.4, 76]}, "c": {"300 K": [0.078, 0.78, 7.8, 72], "600 K": [0.2, 0.77, 7.3, 68], "900 K": [1.1, 1.5, 7.0, 64]}}, "undoped_seebeck_coefficient_microvolt_per_K": {"300 K": 51, "600 K": 116, "900 K": 138}, "undoped_seebeck_coefficient_with_scattering_by_density_of_states_microvolt_per_K": {"300 K": -518, "600 K": -244, "900 K": -145}, "undoped_seebeck_coefficient_by_axis_microvolt_per_K": {"a": {"300 K": -84, "600 K": 24, "900 K": 70}, "c": {"300 K": 751, "600 K": 564, "900 K": 450}}, "undoped_conductivity_over_relaxation_time_1e18_per_ohm_m_s": {"300 K": 0.0025, "600 K": 0.31, "900 K": 2.0}, "undoped_conductivity_over_relaxation_time_by_axis_1e18_per_ohm_m_s": {"a": {"300 K": 0.0032, "600 K": 0.39, "900 K": 2.4}, "c": {"300 K": 0.0012, "600 K": 0.16, "900 K": 1.1}}, "undoped_carriers_of_each_sign_per_cm3": {"300 K": 1.3e+16, "600 K": 2e+18, "900 K": 1.5e+19}, "fermi_level_below_the_valence_band_top_eV": {"300 K": [-0.1, -0.04, 0.03, 0.16], "600 K": [-0.22, -0.15, -0.03, 0.14], "900 K": [-0.26, -0.23, -0.1, 0.12]}, "conductivity_mass_in_electron_masses": {"300 K": [0.32, 0.32, 0.33, 0.36], "600 K": [0.35, 0.35, 0.35, 0.37], "900 K": [0.37, 0.37, 0.37, 0.39]}, "seebeck_mass_in_electron_masses": {"300 K": [2.0, 2.0, 2.2, 2.6], "600 K": [2.3, 2.3, 2.3, 2.5], "900 K": [2.3, 2.3, 2.3, 2.3]}, "highest_power_factor_over_relaxation_time_1e10_W_per_m_K2_s": {"300 K": 45, "600 K": 130, "900 K": 190}, "doping_at_that_power_factor_per_cm3": {"300 K": 4e+20, "600 K": 8e+20, "900 K": 1e+21}, "seebeck_coefficient_at_that_power_factor_microvolt_per_K": {"300 K": 113, "600 K": 141, "900 K": 162}, "gap_of_these_bands_eV": 0.37}, "structure": {"cell": {"a": 4.027, "c": 19.014}, "sites": [["Ag", "3a", 0, 0, 0], ["Bi", "3b", 0, 0, 0.5], ["S", "6c", 0, 0, 0.2524]], "relaxed_in": "r²SCAN", "starting_structure": "a measured one from the Crystallography Open Database"}, "ground_state": {"method": "r²SCAN", "program": "dft", "energy_above_hull_meV_per_atom": 10, "magnetic_order": "none"}, "notes_on_the_results": {"notes": ["The undoped crystal's own electrons and holes change the coefficient by 10 μV/K or more up to 10¹⁹ per cm³ at 600 K and up to 10²⁰ at 900 K, and the second set's often at heavier doping and lower temperature too. Those values hang on the gap, and on giving electrons and holes the same relaxation time. r²SCAN usually makes a gap too narrow. HSE06 gives these bands a gap of 0.67 eV.", "The bands have a gap of 0.37 eV, against a gap of 0.79 eV without spin–orbit coupling.", "Within 0.3 eV of their top, the valence bands have maxima at a point near k = (0.22, 0.22, 0) (6 valleys) and at a point near k = (0.17, 0, 1.03) (6 valleys, 0.13 eV lower). Here k is in the reciprocal axes of the conventional cell. Valleys with a barrier of under 15 meV between them count as one.", "The undoped values hang on the gap, and the coefficient above all on the assumption that electrons and holes have the same relaxation time. At 300, 600 and 900 K the two sets disagree even in its sign, so the bands alone don't settle it. At 300 K they hold only for a perfect crystal, since a real one's defects can outnumber so few carriers.", "The highest power factor is sought among the dopings of 10¹⁷ to 10²¹ per cm³ that give the coefficient the carriers' own sign, and leave the Fermi level within 0.5 eV of the gap. At 900 K it is still rising at one of those limits.", "The remaining notes are on the crystal's structure and ground state.", "The crystal's relaxation began in space group P-3m1 with 12 atoms in the primitive cell, and ended within 0.03 Å of the higher symmetry of space group R-3m.", "The crystal lies 10 meV per atom above another structure of this formula, one from our own calculations in space group P3_121."]}, "run_times": {"this_property": ["r²SCAN+SOC single point with band energies (4 atoms, 196 k-points, bands at 58 k-points): 14 s on 4 vCPUs (AMD EPYC).", "r²SCAN+SOC single point with band energies, 3 runs (4 atoms, 196 k-points): from 9 s (bands at 138 k-points) to 12 s (bands at 262 k-points) on 16 vCPUs (AMD EPYC), summing to 32 s.", "BoltzTraP2, band interpolation and Boltzmann transport (4 atoms, 3 bands, 623 irreducible k-points): 32 s on 4 vCPUs (AMD EPYC).", "BoltzTraP2, band interpolation and search for valleys (4 atoms, 3 bands, 623 irreducible k-points): 28 s on 4 vCPUs (AMD EPYC).", "Together these used 13 vCPU-minutes."]}}